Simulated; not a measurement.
{"formula": "CrIrTe4", "space_group": "C2/m", "property": "electric field gradients and quadrupole couplings", "method": {"name": "r²SCAN+rVV10", "program": "dft", "known_error": "These runs use the DFT code's usual PAW data, as the ground state did."}, "notes": ["The gradients are for atoms at rest. Vzz is the tensor's principal value of largest size. A coupling is the size of eQVzz/h, for the isotope's tabulated quadrupole moment Q (Stone, IAEA, INDC(NDS)-0833, 2021). A site's number counts its element's sites in the structure's order.", "Spin–orbit coupling is left out, which can move the gradients at and beside Ir and Te. In our tests it moved some heavy elements' by next to nothing, and Bi's in Bi₂Se₃ by over half.", "The gradients are those of the magnetic state, whose order, uneven filling of the orbitals or slight distortion can give a site a gradient or an asymmetry that the structure's symmetry forbids. Where it makes a site's atoms differ, the largest is given. An NQR line leaves out the hyperfine field of that order, which would split it.", "The remaining notes are on the crystal's structure and ground state.", "r²SCAN+rVV10 can give a metal moments that are too large, or that the real one lacks, and can choose the wrong order."], "caution": "Some of these results are doubtful; see the notes after them.", "values": {"sites": {"Cr": {"Vzz_1e21_V_per_m2": 0.91, "asymmetry": 0.61, "isotope": "53Cr", "quadrupole_coupling_size_MHz": 3.29, "highest_NQR_line_MHz": 1.74}, "Ir": {"Vzz_1e21_V_per_m2": -4.82, "asymmetry": 0.15, "Vzz_axis": "along b", "isotope": "191Ir", "quadrupole_coupling_size_MHz": 95.1, "highest_NQR_line_MHz": 47.7}, "Te1": {"Vzz_1e21_V_per_m2": -13.8, "asymmetry": 0.27}, "Te2": {"Vzz_1e21_V_per_m2": 19.1, "asymmetry": 0.4}}}, "structure": {"cell": {"a": 13.281, "b": 3.938, "c": 6.677, "beta": 120.06}, "sites": [["Cr", "2a", 0, 0, 0], ["Ir", "2d", 0, 0.5, 0.5], ["Te", "4i", 0.126, 0, 0.4677], ["Te", "4i", 0.3713, 0, 0.0385]], "relaxed_in": "r²SCAN+rVV10", "starting_structure": "a calculated one from the Alexandria database"}, "ground_state": {"method": "r²SCAN+rVV10", "program": "dft", "energy_above_hull_meV_per_atom": 66, "magnetic_order": "antiferromagnetic"}, "notes_on_the_results": {"notes": ["At Ir, a coarser mesh of k-points changes the gradient by 7%.", "By Löwdin's projections in the DFT code, Ir's d orbitals hold 8.11 electrons, and dxy + dx²−y² − (dxz + dyz)/2 − dz² is −0.01, with z along the axis of Vzz. These counts move charge from anions to cations, so they compare only between sites with like neighbours, and to about 0.03 electron. A positive imbalance makes Vzz more positive, but uneven p orbitals, which aren't counted, often outweigh it.", "The gradient at Ir is less sure than the known error says.", "At Cr, Te1 and Te2, a coarser mesh of k-points may change the gradient by up to a quarter, or by 0.04 × 10²¹ V/m² where it is small."]}, "run_times": {"this_property": ["r²SCAN+rVV10 single point with electric field gradients (12 atoms, 616 k-points, spin-polarised): 58 s on 16 vCPUs (Intel Xeon).", "r²SCAN+rVV10 single point with electric field gradients on a coarser k-mesh as a check (12 atoms, 324 k-points, spin-polarised): 40 s on 16 vCPUs (Intel Xeon).", "r²SCAN+rVV10 single point (12 atoms, 384 k-points, spin-polarised): 38 s on 16 vCPUs (AMD EPYC).", "Together these used 36 vCPU-minutes."]}}